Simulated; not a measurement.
{"formula": "Ag2(PF6)F2", "space_group": "P-3m1", "property": "plasma frequency and Fermi velocity", "method": {"name": "r²SCAN", "program": "The DFT code and BoltzTraP2 26.3.1", "known_error": "In our tests on 28 metals, its plasma frequencies missed the measured ones by 13% in the median and were mostly too high, most of all in the magnets Fe and FeSn, at 1.7 and 2.6 times the measured."}, "notes": ["BoltzTraP2 interpolated the bands from 501 irreducible k-points. The sums over the Fermi surface are at 300 K, without spin–orbit coupling. The plasma frequency is Drude's, unscreened. All electrons are taken to have one mean free path λ, which isn't calculated. Correlations that make electrons heavier are left out.", "These are the figures of the magnetic order that is given, and can change much with that order.", "The remaining notes are on the crystal's structure and ground state.", "Without a U, r²SCAN can turn an insulating oxide or halide with moments into a metal.", "r²SCAN can give a metal moments that are too large, or that the real one lacks, and can choose the wrong order."], "caution": "Some of these results are doubtful; see the notes after them.", "values": {"plasma_frequency_eV": 1.82, "rms_fermi_velocity_1e5_m_per_s": 4.73, "resistivity_times_mean_free_path_1e-16_ohm_m2": 70.3, "lowest_plasma_frequency_eV": 0.14, "highest_plasma_frequency_eV": 3.14, "resistivity_times_mean_free_path_along_best_axis_1e-16_ohm_m2": 23.5, "resistivity_times_mean_free_path_along_worst_axis_1e-16_ohm_m2": null}, "structure": {"cell": {"a": 6.485, "c": 4.21}, "sites": [["Ag", "2d", "1/3", "2/3", 0.2222], ["P", "1a", 0, 0, 0], ["F", "2d", "1/3", "2/3", 0.722], ["F", "6i", 0.1175, 0.8825, 0.2208]], "relaxed_in": "r²SCAN", "starting_structure": "a calculated one from the Alexandria database"}, "ground_state": {"method": "r²SCAN", "program": "dft", "energy_above_hull_meV_per_atom": 78, "magnetic_order": "antiferromagnetic", "kind_of_order_is_decided_in_this_method": false}, "notes_on_the_results": {"notes": ["The plasma frequency is 0.14 eV in the ab plane and 3.14 along c, with a root mean square of 1.82. On their own k-mesh, these sums have 0.079 states per eV and atom at the Fermi level.", "The resistivity times λ is 11000 × 10⁻¹⁶ Ω m² in the ab plane and 23.5 along c, with a harmonic mean of 70.3. A product of over 999 isn't given as a value, since it is only rough, and the k-mesh's noise can make it far too low.", "A plasma frequency under 0.2 eV may be mostly the k-mesh's noise.", "Its free electrons move almost only along one direction. Such a metal often opens a gap by a Peierls distortion, which needs a larger cell or less symmetry than the relaxation allows.", "The remaining notes are on the crystal's structure and ground state.", "The magnetic order is undecided, since the lowest states are too close to rank with confidence.", "The ground state's Fermi level lies about 0.6 eV below a gap of about 2.5 eV, with 2 holes between them for every 22 atoms."]}, "run_times": {"this_property": ["r²SCAN single point with band energies, 6 runs (22 atoms, 384 k-points, spin-polarised): from 39 s (bands at 75 k-points) to 65 s (bands at 320 k-points) on 16 vCPUs (AMD EPYC), summing to 4.9 min.", "BoltzTraP2, band interpolation and Boltzmann transport, 3 runs (22 atoms, 8 bands): from 3 s (75 irreducible k-points) to 4 s (501 irreducible k-points) on 4 vCPUs (AMD EPYC), summing to 11 s.", "Together these used 79 vCPU-minutes."]}}